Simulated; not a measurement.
{"formula": "C13H10NO2P", "space_group": "C2", "property": "band gap", "method": {"name": "HSE06, without phonons or spin–orbit coupling, but for the values that name the coupling", "program": "dft", "known_error": "In our tests on crystals of molecules or rare-gas atoms, HSE06's gap was 2 to 4.6 eV narrower than our G₀W₀'s and 3.8 narrower than one measured band gap, though 0.3 above one edge of absorption."}, "notes": ["Coordinates of k are in the reciprocal axes of the conventional cell."], "structure": {"cell": {"a": 16.283, "b": 8.394, "c": 8.261, "beta": 96.28}, "sites": [["C", "4c", 0.0054, 0, 0.2801], ["C", "4c", 0.0378, 0.2761, 0.7363], ["C", "4c", 0.0563, 0.1145, 0.7526], ["C", "4c", 0.0435, 0.3198, 0.3099], ["C", "4c", 0.0742, 0.4852, 0.3387], ["C", "4c", 0.0872, 0.0442, 0.3254], ["C", "4c", 0.1056, 0.205, 0.3383], ["C", "4c", 0.1216, 0.7049, 0.9136], ["C", "4c", 0.1586, 0.7591, 0.063], ["C", "4c", 0.1622, 0.7197, 0.7746], ["C", "4c", 0.2222, 0.3424, 0.0621], ["C", "4c", 0.2367, 0.8285, 0.0753], ["C", "4c", 0.2407, 0.7885, 0.787], ["H", "4c", 0.01, 0.8747, 0.7275], ["H", "4c", 0.0853, 0.3668, 0.7567], ["H", "4c", 0.0605, 0.6523, 0.9028], ["H", "4c", 0.1194, 0.077, 0.7885], ["H", "4c", 0.1345, 0.9542, 0.3524], ["H", "4c", 0.1262, 0.7471, 0.1701], ["H", "4c", 0.1323, 0.6802, 0.6577], ["H", "4c", 0.1612, 0.3959, 0.0527], ["H", "4c", 0.1901, 0.5885, 0.4064], ["H", "4c", 0.2352, 0.3699, 0.8073], ["P", "4c", 0.203, 0.3023, 0.3871], ["O", "4c", 0.0326, 0.6061, 0.3252], ["O", "4c", 0.2459, 0.7598, 0.4583], ["N", "4c", 0.1584, 0.4829, 0.3835]], "relaxed_in": "r²SCAN+rVV10", "starting_structure": "a measured one from the Crystallography Open Database"}, "values": {"band_gap_eV": 4.37, "gap_type": "indirect, but nearly direct", "valence_top_at": "zone-boundary point k = (0.5, 0.5, −0.5)", "conduction_bottom_at": "zone-boundary point k = (0.5, 0.5, 0)", "least_direct_gap_eV": 4.38, "least_direct_gap_at": "zone-boundary point k = (0.5, 0.5, −0.5)", "band_gap_with_spin_orbit_eV": 4.37}, "ground_state": {"method": "r²SCAN+rVV10", "program": "dft", "energy_above_hull_meV_per_atom": 202, "band_gap_eV": 3.62, "magnetic_order": "none"}, "notes_on_the_results": {"notes": ["Spin–orbit coupling doesn't change the gap in r²SCAN on this structure, and so is taken not to change HSE06's."]}, "run_times": {"this_property": ["HSE06 single point with band energies (54 atoms, 15 k-points, bands at 5 k-points): 45 s on 16 vCPUs (AMD EPYC).", "r²SCAN single point, 2 runs (54 atoms): 11 s (24 k-points) and 21 s (80 k-points) on 16 vCPUs (AMD EPYC).", "r²SCAN single point with band energies, 2 runs (54 atoms, 24 k-points): 23 s (bands at 48 k-points) and 31 s (bands at 52 k-points) on 16 vCPUs (AMD EPYC).", "r²SCAN+SOC single point with band energies (54 atoms, 24 k-points, with a search for the band edges over many further k-points): 2.0 min on 16 vCPUs (AMD EPYC).", "Together these used 67 vCPU-minutes.", "Of these, the runs added for a study of the band edges with spin–orbit coupling (methods run: r²SCAN, r²SCAN+SOC) used 55 vCPU-minutes.", "A calculation may also rest on runs that weren't added for it."]}}